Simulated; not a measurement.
{"formula": "C12H8Br2N4Ni", "space_group": "P-1", "property": "magnetic ground state among collinear orders", "method": {"name": "r²SCAN+rVV10", "program": "dft", "known_error": "On insulators without a U in our tests, it told rightly whether a magnet has a net moment or is an antiferromagnet in 124 of 135, missed measured ordered moments by 0.4 μB on average, and gave an order to 9 of 22 that really have none. Its competing phases and elements may have used any of our builds. Put on one zero, their energies agreed within 0.13 meV per atom in nine of ten, but about one magnetic run in fifty ended in another state."}, "notes": ["The moments are spins alone, and a site's is that within a sphere whose radius is about 0.4 of its atom's shortest bond.", "A label such as Ni1 counts that element's sites, in the structure's order.", "Without a U, the gap in r²SCAN+rVV10 of a compound with moments on an open d shell can be several times too narrow."], "caution": "Some of these results are doubtful; see the notes after them.", "structure": {"cell": {"a": 3.678, "b": 13.382, "c": 13.474, "alpha": 86.18, "beta": 84.38, "gamma": 82.86}, "sites": [["Ni", "1a", 0, 0, 0], ["Ni", "1g", 0, 0.5, 0.5], ["C", "2i", -0.001, 0.3458, 0.6713], ["C", "2i", 0.044, 0.6921, 0.2305], ["C", "2i", 0.1208, 0.627, 0.1538], ["C", "2i", 0.1003, 0.4909, 0.2802], ["C", "2i", 0.0922, -0.0001, 0.7793], ["C", "2i", 0.1482, 0.5236, 0.1797], ["C", "2i", 0.1462, 0.838, 0.8484], ["C", "2i", 0.1829, 0.0406, 0.6025], ["C", "2i", 0.1727, 0.9663, 0.683], ["C", "2i", 0.2267, 0.7986, 0.7549], ["C", "2i", 0.2434, 0.8627, 0.6699], ["C", "2i", 0.2284, 0.4494, 0.1075], ["N", "2i", 0.0306, 0.5548, 0.3532], ["N", "2i", 0.0816, 0.9376, 0.8606], ["N", "2i", 0.1892, 0.1047, 0.5405], ["N", "2i", 0.2957, 0.386, 0.052], ["H", "2i", -0.0187, 0.2275, 0.7862], ["H", "2i", 0.0574, 0.2964, 0.6099], ["H", "2i", 0.0358, 0.0793, 0.7916], ["H", "2i", 0.1209, 0.4114, 0.3026], ["H", "2i", 0.1595, 0.6544, 0.0766], ["H", "2i", 0.1337, 0.7894, 0.9158], ["H", "2i", 0.2785, 0.7177, 0.7489], ["H", "2i", 0.3083, 0.8343, 0.5961], ["Br", "2i", 0.4275, 0.6264, 0.5392], ["Br", "2i", 0.4649, 0.1244, 0.9424]], "relaxed_in": "r²SCAN+rVV10", "starting_structure": "a measured one from the Crystallography Open Database"}, "values": {"magnetic_order": "ferrimagnetic", "kind_of_order_is_decided_in_this_method": false, "net_moment_μB_per_formula_unit": 0.0, "site_moments_μB": {"Ni1": 1.55, "Ni2": -1.54, "N1": -0.03, "N2": 0.03, "Br1": -0.12, "Br2": 0.12}, "list_of_orders": [{"order": "spins opposed in none of the Ni1–Ni1 pairs at 3.68 Å, all of the Ni1–Ni2 pairs at 9.17 Å and none at 9.81 Å", "energy_meV_per_magnetic_atom": -0.2}, {"order": "the ground state's order (spins opposed in none of the Ni1–Ni1 pairs at 3.68 Å, all of the Ni1–Ni2 pairs at 9.17 Å and all at 9.81 Å)", "energy_meV_per_magnetic_atom": -0.2}, {"order": "spins opposed in none of the Ni1–Ni1 pairs at 3.68 Å, half of the Ni1–Ni2 pairs at 9.17 Å and half at 9.81 Å", "energy_meV_per_magnetic_atom": -0.1}, {"order": "parallel spins", "energy_meV_per_magnetic_atom": 0}, {"order": "spins opposed in all of the Ni1–Ni1 pairs at 3.68 Å, none of the Ni1–Ni2 pairs at 9.17 Å and none at 9.81 Å", "energy_meV_per_magnetic_atom": 8.1}]}, "ground_state": {"method": "r²SCAN+rVV10", "program": "dft", "energy_above_hull_meV_per_atom": 276}, "notes_on_the_results": {"notes": ["By their coarse meshes of k-points, the list's energies can be several meV off.", "The magnetic order is undecided, since the lowest states are too close to rank with confidence. One of them has a net moment of 2.0 μB per formula unit, and the values are for another. Its opposed Ni moments are equal, as in an antiferromagnet, and it counts as ferrimagnetic only because no symmetry relates their sites. Spins are parallel out to 7.36 Å, and opposed in all of the Ni1–Ni2 pairs at 9.17 Å and in all at 9.81 Å.", "This is the lowest state found from 11 collinear starts. The list's distances and energies, per Ni, are from rougher runs with fewer k-points, on the structure relaxed from parallel spins. With the full k-points, and relaxed only where that promised a gain, this state lies 0.1 meV per Ni below parallel spins. Relaxing this order promised next to no gain, so its structure is the one to which the parallel start relaxed. The list leaves out further states, from 0.0 up."]}}